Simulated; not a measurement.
{"material": "amorphous Sb₄₈Ge₁₆Te₃₆", "family": "selector and phase-change alloys", "design": {"base": "Sb", "second": "Te", "second_percent": 36, "third": "Ge", "third_percent": 16, "fourth": null, "fourth_percent": 0}, "nominal_atomic_percent": {"Ge": 16.0, "Sb": 48.0, "Te": 36.0}, "method": "One cell of this glass, which learned potentials quenched from the melt and DFT then relaxed. One cell's values scatter about the glass's. The melts were cooled under a load, which was chosen to bring six trial glasses near their measured densities. So fast a quench leaves more disorder than a real glass has, and the composition may really crystallise or unmix. VASP then calculated the cells in r²SCAN+rVV10 at one k-point, without spin. A cell counts as relaxed if no force is over 0.15 eV/Å. A learned potential proposes how the ions follow a strain or a field, and directions in which it slides are pinned. That can leave one cell's modulus a fifth too high. The moduli are Voigt's averages, an upper bound. Neighbours are counted within 0.4 Å of the sum of their covalent radii but not across four-membered rings, and their means are over the atoms. The mean bond length averages each kind of bond's median. The formation energy is from the elements' crystals and molecules, whose runs had their own cutoff and k-meshes, with no correction. The electrons' responses are plain r²SCAN's. The spectrum is of independent electrons on a finer mesh, with the empty bands raised by HSE06's shift. Tauc's line is fitted where α is 100,000 to 400,000 per cm. The index is at 1550 nm, from that spectrum alone. The index leaves out the defects' absorption, below the Tauc gap or under 0.25 eV in r²SCAN. A nearly gapless cell's index can be a fifth from the others'.", "check_against_measurements": {"summary": "Against measurements on chalcogenide films and glasses, this method's mean error, and its root-mean-square error in a change, were: density 3% low and 4% (32 cases, and 1 with no value); Young's modulus 14% low and 20% (32 cases); index 7% high and 11% (18 cases); dielectric constant κ 4% high and 24% (8 cases, and 2 with no value); Tauc gap 22% low and 29% (27 cases). Over amorphous materials of all sorts, they were 1% high and 2% for 50 bond lengths, and 1% high and 13% for 53 coordination numbers. Between like materials the Tauc gap did no better than predicting no change. There were too few cases to judge dielectric constant κ. No formation energy or thermal conductivity was compared.", "properties": {"density": {"bar": "met", "least_change_taken_as_resolved": "10%"}, "Young's modulus": {"bar": "missed, with an error in a change of 20%, against a bar of 13% and 44% for predicting no change", "least_change_taken_as_resolved": "22%"}, "refractive index": {"bar": "missed, with an error in a change of 11%, against a bar of 3.5% and 22% for predicting no change", "least_change_taken_as_resolved": "13%"}, "mean bond length": {"bar": "missed, with an error in a change of 2.7% among films, against a bar of 2% and 22% for predicting no change", "least_change_taken_as_resolved": "4%"}, "mean coordination number": {"bar": "missed, with an error in a change of 13% (15% among films), against a bar of 10% and 69% for predicting no change", "least_change_taken_as_resolved": "17%"}}, "failed": {"Tauc gap, between like materials": "an error in a change of 29%, against a bar of 9% and 24% for predicting no change"}}, "atoms_in_the_cell": {"Ge": 16, "Sb": 48, "Te": 36}, "density_g_per_cm3": 5.818, "youngs_modulus_gpa": 24.191, "mean_coordination": 3.0, "mean_bond_length_angstrom": 2.817, "formation_energy_ev_per_atom": 0.076, "bulk_modulus_gpa": 20.916, "shear_modulus_gpa": 9.253, "failures": [], "structure_from_the_learned_potential": {"cubic_cell_side_angstrom": 14.71, "positions_angstrom": {"Ge": [[2.025, 8.046, 3.78], [1.762, 11.303, 5.196], [4.55, 12.29, 10.921], [1.464, 4.165, 7.937], [1.935, 6.54, 11.082], [9.826, 10.904, 2.268], [3.254, 10.513, 1.469], [6.637, 8.364, 1.984], [5.8, 9.328, 4.15], [10.662, 8.857, 9.745], [0.714, 1.758, 3.599], [3.456, 10.052, 3.876], [4.983, 11.744, 7.066], [4.735, 7.344, 7.529], [6.833, 1.129, 1.956], [4.302, 3.158, 10.98]], "Sb": [[1.148, 6.641, 0.103], [8.262, 13.142, 5.718], [0.0, 8.292, 9.206], [0.447, 12.467, 3.11], [10.401, 9.518, 7.191], [8.698, 6.262, 13.439], [2.775, 13.309, 6.688], [11.102, 3.031, 11.317], [12.155, 7.556, 6.044], [10.556, 6.234, 10.157], [12.713, 1.576, 13.162], [14.283, 5.174, 11.337], [7.83, 5.912, 1.612], [11.525, 1.708, 4.756], [7.175, 10.473, 6.126], [12.906, 9.869, 10.784], [6.5, 1.042, 7.9], [5.94, 6.553, 11.038], [8.639, 5.048, 8.221], [2.434, 13.925, 10.963], [2.942, 2.504, 6.365], [3.045, 6.106, 2.223], [7.463, 2.253, 14.307], [7.399, 4.261, 4.448], [10.859, 6.895, 1.746], [2.572, 2.826, 14.476], [13.772, 3.771, 6.651], [12.826, 14.125, 9.068], [14.486, 9.448, 6.557], [0.639, 10.489, 0.955], [5.944, 11.536, 13.015], [10.047, 13.416, 9.308], [5.64, 4.306, 0.599], [8.616, 1.686, 3.978], [14.322, 9.024, 3.221], [10.393, 8.554, 14.041], [12.739, 13.994, 1.603], [10.234, 12.188, 11.911], [9.054, 13.352, 2.968], [2.302, 14.592, 2.417], [9.047, 1.154, 10.391], [12.677, 2.336, 8.969], [12.896, 6.139, 8.472], [4.001, 12.723, 0.073], [4.346, 9.629, 10.576], [10.555, 0.437, 0.023], [3.664, 5.557, 9.275], [9.77, 2.96, 1.299]], "Te": [[1.562, 4.194, 4.201], [3.91, 1.208, 8.944], [0.825, 2.725, 10.169], [13.487, 13.944, 11.798], [5.425, 6.887, 5.035], [0.886, 0.488, 0.082], [8.732, 9.881, 11.179], [10.0, 8.845, 3.812], [6.418, 12.65, 9.124], [11.906, 11.295, 0.769], [1.986, 9.102, 11.969], [13.711, 6.485, 2.219], [13.09, 2.386, 2.489], [0.21, 0.964, 6.078], [7.984, 13.505, 13.14], [4.448, 8.346, 0.456], [11.076, 4.853, 14.076], [5.81, 3.741, 6.874], [4.389, 1.217, 12.96], [7.143, 7.706, 8.654], [4.924, 2.712, 2.841], [11.761, 13.619, 4.278], [3.417, 9.616, 7.871], [6.139, 13.319, 2.191], [13.084, 7.841, 12.765], [1.233, 12.324, 8.854], [3.438, 5.417, 12.977], [1.747, 12.047, 13.001], [6.95, 3.896, 10.977], [9.841, 2.252, 7.862], [1.565, 7.001, 6.111], [5.801, 14.547, 5.407], [9.855, 5.429, 5.616], [14.627, 4.17, 14.077], [8.003, 10.094, 0.544], [12.426, 11.436, 7.289]]}}, "structure_relaxed_by_dft": {"cubic_cell_side_angstrom": 14.904, "positions_angstrom": {"Ge": [[2.09, 8.314, 3.724], [1.934, 11.43, 5.321], [4.607, 12.404, 10.983], [1.375, 4.282, 8.06], [1.999, 6.624, 11.245], [9.948, 11.144, 2.184], [3.36, 10.758, 1.378], [6.697, 8.483, 1.946], [5.807, 9.336, 4.134], [10.748, 8.821, 9.789], [0.797, 1.65, 3.893], [3.582, 10.331, 3.797], [5.069, 11.721, 7.109], [4.75, 7.426, 7.593], [6.888, 1.21, 1.947], [4.319, 3.228, 11.134]], "Sb": [[1.226, 6.726, 14.878], [8.287, 13.125, 5.761], [14.79, 8.288, 9.248], [0.471, 12.621, 3.313], [10.425, 9.343, 7.177], [8.886, 6.441, 13.685], [3.076, 13.519, 6.697], [10.922, 2.929, 11.788], [12.414, 7.573, 6.014], [10.799, 6.18, 10.221], [12.713, 1.549, 13.544], [14.545, 5.228, 11.538], [8.006, 6.105, 1.677], [11.738, 1.691, 5.101], [7.243, 10.45, 6.105], [12.988, 9.972, 10.731], [6.582, 0.914, 7.917], [5.844, 6.752, 11.172], [8.66, 5.122, 8.469], [2.464, 14.055, 10.992], [2.885, 2.573, 6.504], [3.15, 6.375, 2.13], [7.936, 2.3, 14.613], [7.538, 4.266, 4.575], [11.127, 7.08, 1.671], [2.868, 2.819, 14.854], [13.871, 3.57, 6.765], [12.909, 14.477, 9.365], [14.503, 9.547, 6.639], [0.675, 10.871, 1.002], [6.023, 11.636, 13.121], [10.158, 13.678, 9.444], [6.083, 4.43, 0.312], [8.745, 1.678, 3.929], [14.55, 9.257, 3.159], [10.628, 8.789, 14.202], [12.912, 14.274, 1.841], [10.332, 12.238, 11.961], [9.093, 13.54, 3.041], [2.395, 14.662, 2.695], [8.918, 1.131, 10.609], [12.666, 2.452, 9.301], [13.011, 6.106, 8.415], [4.097, 12.975, 14.799], [4.349, 9.742, 10.65], [10.661, 0.309, 0.308], [3.611, 5.608, 9.334], [10.105, 2.857, 1.578]], "Te": [[1.561, 4.151, 4.3], [4.049, 1.185, 9.078], [0.991, 2.923, 10.399], [13.607, 14.218, 12.091], [5.325, 6.908, 5.054], [1.019, 0.676, 0.412], [8.791, 9.947, 11.19], [10.419, 9.183, 3.773], [6.492, 12.688, 9.16], [12.045, 11.621, 0.696], [1.953, 9.22, 12.001], [13.954, 6.734, 2.099], [13.309, 2.313, 2.848], [0.397, 0.902, 6.439], [8.084, 13.575, 13.138], [4.501, 8.476, 0.411], [11.248, 5.019, 14.206], [6.018, 3.67, 6.926], [4.514, 1.273, 13.146], [7.135, 7.757, 8.753], [4.811, 2.817, 2.396], [11.864, 13.734, 4.464], [3.374, 9.714, 7.934], [6.248, 13.558, 2.077], [13.181, 8.108, 12.929], [1.373, 12.524, 8.83], [3.539, 5.546, 13.116], [1.768, 12.258, 13.096], [6.977, 4.122, 11.271], [9.982, 2.344, 8.194], [1.494, 7.242, 6.054], [5.906, 14.651, 5.358], [9.818, 5.49, 5.814], [0.028, 4.223, 14.222], [8.035, 10.272, 0.55], [12.197, 11.464, 7.571]]}}, "run_times": ["melt and quench on a learned NEP in LAMMPS, and an anneal on PET-MAD-S 1.6, 6 runs (100 atoms): 674 to 910 s each on 4 vCPUs (Intel Xeon).", "r²SCAN+rVV10 relaxation in VASP, 6 runs (100 atoms): 746 to 2,190 s each on 16 vCPUs (AMD EPYC, Intel Xeon).", "r²SCAN response to a field in VASP, with no result, 3 runs: 99 to 12,154 s each on 16 vCPUs (AMD EPYC).", "r²SCAN+rVV10 elastic constants in VASP, 6 runs (100 atoms): 964 to 1,387 s each on 16 vCPUs (AMD EPYC, Intel Xeon).", "HSE06 levels in VASP, 4 runs (100 atoms): 175 to 358 s each on 16 vCPUs (AMD EPYC, Intel Xeon).", "r²SCAN optical spectrum in VASP, 4 runs (100 atoms): 477 to 1,046 s each on 16 vCPUs (AMD EPYC, Intel Xeon).", "r²SCAN response to a field in VASP (100 atoms): 3,507 s on 16 vCPUs (AMD EPYC).", "r²SCAN+rVV10 force constants in VASP (100 atoms): 823 s on 16 vCPUs (AMD EPYC)."]}